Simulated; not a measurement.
{"formula": "Cr5Te8", "space_group": "C2/m", "property": "magnetic ground state among collinear orders", "method": {"name": "r²SCAN+rVV10", "program": "dft", "known_error": "On metals of V to Ni other than oxides and halides in our tests, it told rightly whether a magnet has a net moment or is an antiferromagnet in 82 of 96, made strong magnets' net moments 14% too large on average, and gave moments to 13 of 22 that have no magnetic order. Its competing phases and elements may have used any of our builds. Put on one zero, their energies agreed within 0.13 meV per atom in nine of ten, but about one magnetic run in fifty ended in another state."}, "notes": ["The moments are spins alone, and a site's is that within a sphere whose radius is about 0.4 of its atom's shortest bond.", "A label such as Cr1 counts that element's sites, in the structure's order.", "The values with spin–orbit coupling rest on a further run, with no atom moved and the spins started along c. All the others leave it out.", "The polarisation is averaged over about 0.1 eV.", "Moments that are too large can reverse the polarisation's sign, as they do in iron.", "In our tests, without rVV10, r²SCAN made most magnetic metals' net moments too large, a few by over half. A weak moment can be several times too large, and even a large one may not be real.", "r²SCAN's large moments on Cr made several metals' volumes over 5% too large in our tests."], "caution": "Some of these results are doubtful; see the notes after them.", "structure": {"cell": {"a": 12.231, "b": 7.882, "c": 9.097, "beta": 131.52}, "sites": [["Cr", "2a", 0, 0, 0], ["Cr", "4h", 0, 0.2655, 0.5], ["Cr", "4i", 0.265, 0, 0.0096], ["Te", "4i", 0.0304, 0, 0.3284], ["Te", "4i", 0.4524, 0, 0.6659], ["Te", "8j", 0.2109, 0.2464, 0.1698]], "relaxed_in": "r²SCAN+rVV10", "starting_structure": "a calculated one from the Materials Project"}, "values": {"magnetic_order": "ferromagnetic", "kind_of_order_is_decided_in_this_method": true, "net_moment_μB_per_formula_unit": 14.5, "magnetisation_T": 0.51, "site_moments_μB": {"Cr1": 3.25, "Cr2": 3.11, "Cr3": 3.13, "Te1": -0.19, "Te2": -0.22, "Te3": -0.2}, "spin_polarisation_at_fermi_level_percent": 51, "with_spin_orbit": {"sizes_of_spin_moments_μB": {"Cr": {"from": 3.11, "to": 3.27}, "Te": 0.2}, "net_spin_moment_μB_per_formula_unit": 14.63}, "without_it_on_the_same_k_points": {"sizes_of_spin_moments_μB": {"Cr": {"from": 3.11, "to": 3.26}, "Te": 0.2}, "net_spin_moment_μB_per_formula_unit": 14.53}, "list_of_orders": [{"order": "parallel spins", "energy_meV_per_magnetic_atom": 0}, {"order": "spins opposed in half of the Cr1–Cr3 pairs at 3.18 Å, none of the Cr2–Cr2 pairs at 3.70 Å, none of the Cr3–Cr3 pairs at 3.95 Å and half of the Cr1–Cr2 pairs at 4.96 Å", "energy_meV_per_magnetic_atom": 19.5}, {"order": "spins opposed in all of the Cr1–Cr3 pairs at 3.18 Å, none of the Cr2–Cr2 pairs at 3.70 Å, none of the Cr3–Cr3 pairs at 3.95 Å and all of the Cr1–Cr2 pairs at 4.96 Å", "energy_meV_per_magnetic_atom": 36}]}, "measured": ["Measured on CrTe1.6 (alloy, C2/m): saturation moment per atom 0.9231 μB (saturation magnetization)."], "ground_state": {"method": "r²SCAN+rVV10", "program": "dft", "energy_above_hull_meV_per_atom": 0}, "notes_on_the_results": {"notes": ["By their coarse meshes of k-points, the list's energies can be several meV off.", "This is the lowest state found from 23 collinear starts. The list's distances and energies, per Cr, are from rougher runs with fewer k-points, on the structure relaxed from parallel spins. With the two compared states relaxed and with the full k-points, the best other state lies 17.2 meV per Cr higher. The list leaves out further states, from +43 up."]}}